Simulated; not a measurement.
{"formula": "SrSnF6", "space_group": "Fm-3m", "property": "point defect", "of": {"defect": "V on Sn's site"}, "method": {"name": "r²SCAN supercell at one k-point, searched from several starting structures in PBEsol, corrected for its size, and set against HSE06's band edges", "program": "VASP 6.6.1, with our DFT code for the band edges and the permittivity, and pydefect 0.10.1 for the correction", "known_error": "Twenty-nine levels of Ti to Cu, nearly all in tetrahedral semiconductors, were 0.2 eV from measured ones on average, but both in gaps of over 3.5 eV were 0.8 too high; formation energies were 0.5 eV off for Schottky and Frenkel pairs, nearly all in halides, and a like calculation of neutral oxygen vacancies was 0.8 eV off."}, "notes": ["Only the nearest neighbours are listed, so longer bonds may be left out.", "The remaining notes are on the crystal's structure and ground state.", "The gap of a halide in r²SCAN is typically 25 to 35% too narrow, by our tests."], "caution": "Some of these results are doubtful; see the notes after them.", "values": {"stable_charges": null, "transition_levels": null, "formation_energy_with_fermi_level_at_valence_band_top_eV": null, "formation_energy_with_fermi_level_in_mid_gap_eV": null}, "structure": {"cell": {"a": 8.756}, "sites": [["Sr", "4a", 0, 0, 0], ["Sn", "4b", 0.5, 0.5, 0.5], ["F", "24e", 0.275, 0, 0]], "relaxed_in": "r²SCAN", "starting_structure": "a calculated one, made by putting other elements into a structure from the Materials Project or the Crystallography Open Database and relaxing it with the learned potential PET-OMat"}, "ground_state": {"method": "r²SCAN", "program": "our DFT code", "energy_above_hull_meV_per_atom": 16, "magnetic_order": "none"}, "notes_on_the_results": {"notes": ["Charges from +1 to −3 were calculated, in a supercell of 48 atoms whose images lie 10.7 Å apart. There, at one mean-value k-point, away from Γ, VASP relaxed 23 defect structures with PBEsol, and then, with r²SCAN, the best at each charge that the defect held. A relaxation stops, often at its first step in the second functional, once it is predicted to gain under 4 meV more in the first or 8 meV in the second, and that gain is counted. One that runs out of steps may have up to 50 meV left. The size correction (after Kumagai and Oba) uses a static permittivity of 4.3.", "The band edges are HSE06's, by our DFT code, 8.1 eV apart. Aligned by the mean electrostatic potential, HSE06's valence-band top lies 1.13 eV below r²SCAN's, and its conduction-band bottom 0.24 eV above r²SCAN's, whose gap is 6.72 eV with the supercell's settings. These values leave out spin–orbit coupling, which hardly changes the ground state's gap. Unless it is said below, a deep level stays put while those edges move, so its depth changes by that edge's shift.", "The defect's levels aren't settled, since at a charge of 0 and −3 a run didn't finish or didn't settle.", "The study goes on without counting those runs of the defect, so none of the numbers below is settled. As the Fermi level rises through the gap, the defect's charge goes from +1 to 0, then −1. (+1/0) lies 3.50 eV above the valence-band top and 4.59 eV below the conduction-band bottom. (0/−1) lies 6.19 eV above the valence-band top and 1.91 eV below the conduction-band bottom. A missing state could only deepen the donor level.", "At a charge of +1, it has 6 F at 1.79 Å, where Sn had 6 F at 1.97 Å. At a charge of 0, with one unpaired electron and 95% of the atoms' spin on one V, it has 6 F at 1.85 to 1.88 Å, where Sn had 6 F at 1.97 Å. At a charge of −1, with two unpaired electrons and 98% of the atoms' spin on one V, it has 6 F at 1.94 Å, where Sn had 6 F at 1.97 Å.", "Formation energy, not settled: 0.37 eV with the Fermi level in mid-gap (−3.14 eV at the valence-band top and −1.54 eV at the conduction-band bottom), under the conditions of growth that favour the defect most, with chemical potentials, counted from the elements at 0 K, of −8.45 eV for V and −6.27 eV for Sn, in equilibrium with solid SrVF₆ (structure by analogy). Where the energy is below zero, the defect would form until it had moved the Fermi level.", "At a charge of +1 the defect can capture an electron from the conduction-band bottom, which frees 4.59 eV. Its luminescence isn't settled, since its levels aren't, so these numbers are only for information. The atoms then move, by 3.1 amu^½ Å in mass-weighted distance, and give 1.42 eV to phonons, so the emission peaks at 3.17 eV. Of that relaxation, 0.64 eV is the correction for the cell's size, mostly for the ions' polarisation beyond it. The motion and its forces are only those within the cell. By the forces that set off that motion, the phonons' mean energy is 69 meV, and so the Huang–Rhys factor is 21. That makes the band 0.74 eV wide at half its height in the cold, and 0.79 eV at 300 K. The two states' parabolas cross 1.8 eV up, which is the classical barrier to capture without light. Any error in HSE06's gap passes into these energies.", "At a charge of 0 and −3 at least one starting structure didn't settle, or rearranged the whole cell, and is left out. Where V has a partly filled d or f shell, its levels are less sure, since r²SCAN misplaces such a shell.", "The remaining notes are on the crystal's structure and ground state.", "The crystal lies 16 meV per atom above another structure of this formula, one from our own calculations in space group P4_2/m."]}, "run_times": {"this_property": ["Our DFT code, HSE06 single point (8 atoms, 3×3×3 k-mesh): 7 s on 16 vCPUs (AMD EPYC).", "Our DFT code, r²SCAN single point with band energies (8 atoms, 5×5×5 k-mesh, bands at 4 k-points): 7 s on 4 vCPUs (AMD EPYC).", "Our DFT code, r²SCAN DFPT Γ-point phonons, permittivity and Born charges with their ground state (8 atoms, 4×4×4 k-mesh, further k-points of its own for the field's response): 36 s on 4 vCPUs (AMD EPYC).", "pydefect, finite-size charge corrections, 25 runs: 1 to 3 s each on 4 vCPUs, summing to 54 s.", "Its runs, timed or not, include those on the perfect crystal, and any on an element, but not those behind its hull of competing phases."]}}